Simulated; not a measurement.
{"formula": "Na3Li2PuO6", "space_group": "C2/m", "property": "band gap", "method": {"name": "HSE06, without phonons or spin–orbit coupling", "program": "dft", "known_error": "We have no test on such magnets, and in our tests on four magnetic dioxides of actinides HSE06 missed the measured gap by 0.3 eV on average."}, "notes": ["The least direct gap is taken within one spin.", "HSE06's band edges were sought on its k-mesh, at points where the ground state's bands lie at or near their edges, and where its own levels pointed to a narrower gap. So a place that symmetry doesn't fix is usually taken from those bands, and is only rough.", "Spin–orbit coupling, which is left out, splits a partly filled f shell, and may change this gap markedly.", "Coordinates of k are in the reciprocal axes of the conventional cell.", "The remaining notes are on the crystal's structure and ground state.", "A partly filled 5f shell has several states in r²SCAN, and a calculation can end in one that is up to 0.1 eV per atom above the lowest, with another gap and another ranking of the magnetic orders.", "r²SCAN puts the filled 5f levels of plutonium too high and the empty ones too low, so the real gap may be much wider than r²SCAN's, as it was by 1.5 to 2 eV in our tests of three dioxides.", "r²SCAN can choose the wrong magnetic order, or give one to a crystal that really has none."], "caution": "The crystal's structure or ground state is in some doubt; see the notes after the results.", "structure": {"cell": {"a": 5.391, "b": 9.378, "c": 5.622, "beta": 108.27}, "sites": [["Na", "2a", 0, 0, 0], ["Na", "4g", 0, 0.3206, 0], ["Li", "4h", 0, 0.1679, 0.5], ["Pu", "2d", 0, 0.5, 0.5], ["O", "4i", 0.2672, 0, 0.7127], ["O", "8j", 0.2256, 0.3462, 0.7122]], "relaxed_in": "r²SCAN", "starting_structure": "a calculated one from the Alexandria database"}, "values": {"band_gap_eV": 3.33, "gap_type": "between opposite spins", "valence_top_at": "near k = (0.43, 0, −0.4)", "conduction_bottom_at": "zone-boundary point k = (0, 0, 0.5)", "least_direct_gap_eV": 3.44, "least_direct_gap_at": "near k = (0, 0.78, 0)", "band_gap_with_spin_orbit_eV": null}, "ground_state": {"method": "r²SCAN", "program": "dft", "energy_above_hull_meV_per_atom": 8, "band_gap_eV": 2.09, "band_gap_with_spin_orbit_eV": 1.68, "magnetic_order": "ferromagnetic", "kind_of_order_is_decided_in_this_method": false}, "notes_on_the_results": {"notes": ["The valence top is in the minority spin, and the conduction bottom in the other.", "HSE06 with spin–orbit coupling isn't set up here for magnets. The change that the coupling makes in r²SCAN would leave a gap of 2.92 eV, but what it does to this partly filled shell there needn't hold in HSE06.", "The remaining notes are on the crystal's structure and ground state.", "The ground state's moments on plutonium are the spins alone, without the orbital moments that spin–orbit coupling brings. The real moments on plutonium, and their order, may be quite different, or they may vanish.", "The magnetic order is undecided, since the lowest states are too close to rank with confidence.", "The gap depends on the order: in r²SCAN and on the same k-points, another state, with opposed spins and no net moment, has a gap that is 0.05 eV wider."]}, "run_times": {"this_property": ["HSE06 single point with band energies, 2 runs (12 atoms, 4×4×4 k-mesh, bands at 6 k-points, spin-polarised): 91 s to 2.4 min each on 16 vCPUs (AMD EPYC).", "PBEsol+U single point, 2 runs (12 atoms, 3×3×3 k-mesh, spin-polarised): 9 s each on 4 vCPUs (Intel Xeon).", "PBEsol+U search for the lowest filling of the orbitals (12 atoms, 3×3×3 k-mesh, spin-polarised, light settings): 35 s on 4 vCPUs (AMD EPYC).", "Together these used 66 vCPU-minutes."]}}